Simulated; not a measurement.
{"formula": "ZrO(SO4)", "space_group": "Pnma", "property": "refractive index and optical absorption", "method": {"name": "r²SCAN by independent particles, moved to HSE06's gap, without excitons, local fields, phonons or spin–orbit coupling", "program": "dft", "known_error": "In our tests on 54 crystals with direct gaps over 1.2 eV, it missed the refractive index measured below the gap by 3% on average, while Abbe numbers were about a quarter too high, and absorption near the edge was often only half the measured."}, "notes": ["The remaining notes are on the crystal's structure and ground state.", "The gap in r²SCAN is typically 20 to 30% too narrow, by our tests."], "structure": {"cell": {"a": 11.675, "b": 5.563, "c": 6.964}, "sites": [["Zr", "4c", 0.0607, 0.25, 0.1618], ["S", "4c", 0.3462, 0.25, 0.9733], ["O", "4a", 0, 0, 0], ["O", "4c", 0.2253, 0.25, 0.0348], ["O", "4c", 0.4182, 0.25, 0.1476], ["O", "8d", 0.1318, 0.532, 0.3618]], "relaxed_in": "r²SCAN", "starting_structure": "a guess, made by putting other elements into another crystal's structure, and relaxing or resizing it with learned potentials"}, "values": {"refractive_index_at_long_wavelengths": 1.66, "electronic_permittivity": 2.76, "refractive_index_at_589_nm": 1.68, "refractive_index_at_589_nm_by_polarisation": {"along a": 1.65, "along b": 1.73, "along c": 1.68}, "birefringence_at_long_wavelengths": 0.075, "birefringence_at_589_nm": 0.083, "abbe_number": 40, "onset_of_direct_absorption_at_1_per_μm_eV": 5.4, "onset_above_band_gap_eV": 0.02, "onset_of_direct_absorption_at_10_per_μm_eV": 5.44, "direct_absorption_at_589_nm_per_μm": 0, "efficiency_of_an_ideal_solar_cell_0.5_μm_thick_by_direct_absorption_percent": 0.0}, "ground_state": {"method": "r²SCAN", "program": "dft", "energy_above_hull_meV_per_atom": 4, "magnetic_order": "none"}, "notes_on_the_results": {"notes": ["Every transition is moved up by 1.06 eV, which makes the least direct gap 5.38 eV, as in HSE06. That is also its band gap.", "The transition across r²SCAN's least direct gap, at Γ, is forbidden or nearly so: its Kane energy 2|p|²/m is under 0.01 eV. The first transition at that point whose mean Kane energy is 1 eV or more lies 0.08 eV higher. But absorption is strong just above that gap, so the transition across the least direct gap doesn't describe the edge.", "Some polarisation reaches 1 per μm at 5.39 eV, and at 5.91 eV all of them do, a spread of 0.52 eV. By axis, it is first reached at 5.83 eV along a, 5.39 eV along b and 5.91 eV along c.", "Up to 12 eV, the mean ε₂, smoothed, has 5 peaks, of which the lowest in energy and the most prominent are 0.74 at 5.5 eV, 4.1 at 6.8 eV, 2.4 at 8.0 eV and 3.2 at 11.2 eV.", "The onsets share the error of HSE06's gap. In our tests on crystals other than halides to which it gave 4 to 6 eV, HSE06 missed 14 measured band gaps by 0.4 eV on average, nearly always too narrow, and 28 edges of absorption by as much, either way."]}, "run_times": {"this_property": ["HSE06 single point with band energies (28 atoms, 18 k-points, bands at 5 k-points): 35 s on 16 vCPUs (AMD EPYC).", "r²SCAN single point with independent-particle optics, 2 runs (28 atoms, 40 k-points): 45 s (1 k-point for the optics, 72 empty bands) and 13 min (113 empty bands) on 4 vCPUs (AMD EPYC).", "Together these used 65 vCPU-minutes."]}}